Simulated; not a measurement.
{"formula": "ZrNb3Ru4", "space_group": "Pmmm", "property": "Bader charges", "method": {"name": "r²SCAN, with Bader's analysis of the density", "program": "our DFT code", "known_error": "In our tests on over 100 crystals, our DFT code's and VASP's mean charges of an element differed by 0.01 e in the median, and by about 0.3 e at most, in perchlorates, where our DFT code's match a calculation with all the electrons."}, "notes": ["Sites are numbered by element in the order of the structure's list, and are given only where an element's atoms differ by 0.05 e or more.", "A Bader charge is not an oxidation state: in a salt it's usually smaller, and in an alloy it also counts how the atoms share the space.", "Our own script averages the atoms' charges, and gives any maximum of the density on a bond between two like atoms of a non-metal or metalloid to those atoms.", "Electrons between the atoms, as in an electride, count as an atom's unless the density has a maximum there."], "caution": "The crystal's structure or ground state is in some doubt; see the notes after the results.", "structure": {"cell": {"a": 3.164, "b": 4.527, "c": 9.041}, "sites": [["Zr", "1a", 0, 0, 0], ["Nb", "1c", 0, 0, 0.5], ["Nb", "2r", 0, 0.5, 0.254], ["Ru", "1f", 0.5, 0.5, 0], ["Ru", "1h", 0.5, 0.5, 0.5], ["Ru", "2s", 0.5, 0, 0.2571]], "relaxed_in": "r²SCAN", "starting_structure": "a calculated one from the Alexandria database"}, "values": {"mean_charges_e": {"Zr": 1.55, "Nb": 1.13, "Ru": -1.23}, "charges_of_unlike_sites_e": {"Nb1": 1.16, "Nb2": 1.11, "Ru1": -1.33, "Ru2": -1.13, "Ru3": -1.23}, "mean_basin_volumes_Å3": {"Zr": 12.6, "Nb": 13.6, "Ru": 19.1}}, "ground_state": {"method": "r²SCAN", "program": "our DFT code", "energy_above_hull_meV_per_atom": 81, "magnetic_order": "ferromagnetic"}, "notes_on_the_results": {"notes": ["The remaining notes are on the crystal's structure and ground state.", "DFT often gives a metal weak moments that the real one lacks, so this one's may not be real.", "The ground state leaves out spin–orbit coupling, which is strong on Ru, and can change or remove the moments, and with them the order and any gap."]}, "run_times": {"this_property": ["Our DFT code, r²SCAN single point with Bader charges (8 atoms, 640 k-points, spin-polarised): 36 s on 16 vCPUs (AMD EPYC)."]}}